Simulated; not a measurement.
{"series": "A molecule breaks one of a surface atom's bonds (the etchant: CHF₃; the proton's relay: none; the atom's end groups: F₂; the atom's bonds to the solid: 2; the earlier steps: 1 × HF; the kind of bond: one to the solid)", "what_changes": "the surface and its site", "about": "These values are gathered from the members' own records, and the series may have further members that aren't given here. A pair of members is compared in the methods that have both. The methods disagree on it if two put it in opposite orders, each by more than any stated margin, and it's otherwise too close to tell if one is within that margin. Signs are counted likewise. A percentage is null where the mean size is within the margin. Agreement between methods doesn't show that they're right.", "quantities": [{"quantity": "the barrier from the lowest earlier minimum on the surface to the saddle, in eV", "methods_and_checks": [{"for": ["amorphous SiO₂ with 4.1 F per nm²; site 1; (*O)₂SiF₂; bond to *O (a back bond)", "amorphous SiO₂ with 4.1 OH per nm²; site 1; (*O)₂SiF₂; bond to *O (a back bond)", "α-cristobalite SiO₂(101) with 4.9 F per nm²; site 1; (*O)₂SiF₂; bond to *O (a back bond)", "α-cristobalite SiO₂(101) with 4.9 single silanols per nm²; site 1; (*O)₂SiF₂; bond to *O (a back bond)"], "about": "Plane-wave PAW DFT on slabs in VASP 6.6.1, with no zero-point terms. A learned potential proposed the structures, r²SCAN+rVV10 converged them, and any other method is a single point on those. Where 17 saddles from the same search were set against experiments, mostly for small molecules on silicon and metals, r²SCAN+rVV10's energy from the gas was off by 0.38 eV on average (70% of their mean size), and too low in 16. Against seven measured activation energies of eliminations from silanes, halodisilanes and germanes in the gas, r²SCAN+rVV10 with zero-point terms was off by 0.18 eV on average (8%), and missed our mark on the changes between like reactions (0.28 eV off, or about 100% of their mean size). On those molecules ωB97M-V (7%) and CCSD(T) (5%) met our marks. The highest step of one atom's removal didn't predict the measured activation energies of eight whole etches of Si and SiO₂, and missed our mark. Three of those, all by halogens or their atoms, had a stage for which no path to a stable product was found, and the other five were off by 0.8 eV on average (about 80%). These checks, and any counts of repeated searches, are from calculations in our DFT code, another code. The quickest 26 of 28 steps that were searched afresh in both codes had the same sort of outcome, though in one a search found only a part of the path. Their r²SCAN+rVV10 barriers and other energies differed by a mean 0.018 eV (under 2%), and by at most 0.05 eV but for two reaction energies (0.13 and 0.28 eV), whose searches probably found different products. The other 2 weren't compared. RPBE has no dispersion term, so can put a state that dispersion binds, as it does a large adsorbed molecule, far too high. The methods' agreement is therefore also counted without it. A value “on a cluster” is a hybrid's on the slab, corrected to the named method on a cluster that is cut from it, and so isn't independent of that hybrid's."}, {"for": ["amorphous Si₃N₄ with 4.3 F and 4.3 NH per nm²; site 1; (*N)₂SiF₂; bond to *N (a back bond)", "β-Si₃N₄(0001) with 6.0 F and 6.0 NH per nm²; site 1; (*N)₂SiF₂; bond to *N (a back bond)", "β-Si₃N₄(0001) with 6.0 NH₂ and 6.0 NH per nm²; site 1; (*N)₂SiF₂; bond to *N (a back bond)"], "about": "Plane-wave PAW DFT on slabs in VASP 6.6.1, with no zero-point terms. A learned potential proposed the structures, r²SCAN+rVV10 converged them, and any other method is a single point on those. Where 17 saddles from the same search were set against experiments, mostly for small molecules on silicon and metals, r²SCAN+rVV10's energy from the gas was off by 0.38 eV on average (70% of their mean size), and too low in 16. Against seven measured activation energies of eliminations from silanes, halodisilanes and germanes in the gas, r²SCAN+rVV10 with zero-point terms was off by 0.18 eV on average (8%), and missed our mark on the changes between like reactions (0.28 eV off, or about 100% of their mean size). On those molecules ωB97M-V (7%) and CCSD(T) (5%) met our marks. The highest step of one atom's removal didn't predict the measured activation energies of eight whole etches of Si and SiO₂, and missed our mark. Three of those, all by halogens or their atoms, had a stage for which no path to a stable product was found, and the other five were off by 0.8 eV on average (about 80%). These checks, and any counts of repeated searches, are from calculations in our DFT code, another code. The quickest 26 of 28 steps that were searched afresh in both codes had the same sort of outcome, though in one a search found only a part of the path. Their r²SCAN+rVV10 barriers and other energies differed by a mean 0.018 eV (under 2%), and by at most 0.05 eV but for two reaction energies (0.13 and 0.28 eV), whose searches probably found different products. The other 2 weren't compared. RPBE has no dispersion term, so can put a state that dispersion binds, as it does a large adsorbed molecule, far too high. The methods' agreement is therefore also counted without it."}], "members": [{"member": "amorphous SiO₂ with 4.1 F per nm²; site 1; (*O)₂SiF₂; bond to *O (a back bond)", "note": "Its own record lists a doubt.", "r²SCAN+rVV10": 2.48, "CCSD(T) on a cluster": 2.83, "HSE06-D3(BJ)": 2.76, "rev-vdW-DF2": 2.42, "RPBE": 2.8, "ωB97M-V on a cluster": 2.65}, {"member": "amorphous SiO₂ with 4.1 OH per nm²; site 1; (*O)₂SiF₂; bond to *O (a back bond)", "note": "Its own record lists a doubt. Its saddle is very loose, or another motion's.", "r²SCAN+rVV10": 2.35, "CCSD(T) on a cluster": 2.67, "HSE06-D3(BJ)": 2.61, "rev-vdW-DF2": 2.28, "RPBE": 2.67, "ωB97M-V on a cluster": 2.51}, {"member": "amorphous Si₃N₄ with 4.3 F and 4.3 NH per nm²; site 1; (*N)₂SiF₂; bond to *N (a back bond)", "note": "Its own record lists a doubt.", "r²SCAN+rVV10": 3.0, "HSE06-D3(BJ)": 3.31, "rev-vdW-DF2": 2.86, "RPBE": 3.14}, {"member": "α-cristobalite SiO₂(101) with 4.9 F per nm²; site 1; (*O)₂SiF₂; bond to *O (a back bond)", "r²SCAN+rVV10": 2.66, "CCSD(T) on a cluster": 2.99, "HSE06-D3(BJ)": 2.92, "rev-vdW-DF2": 2.56, "RPBE": 2.97, "ωB97M-V on a cluster": 2.84}, {"member": "α-cristobalite SiO₂(101) with 4.9 single silanols per nm²; site 1; (*O)₂SiF₂; bond to *O (a back bond)", "r²SCAN+rVV10": 2.3, "CCSD(T) on a cluster": 2.68, "HSE06-D3(BJ)": 2.61, "rev-vdW-DF2": 2.25, "RPBE": 2.62, "ωB97M-V on a cluster": 2.52}, {"member": "β-Si₃N₄(0001) with 6.0 F and 6.0 NH per nm²; site 1; (*N)₂SiF₂; bond to *N (a back bond)", "note": "Its own record lists a doubt.", "r²SCAN+rVV10": 2.65, "HSE06-D3(BJ)": 3.07, "rev-vdW-DF2": 2.56, "RPBE": 3.08}, {"member": "β-Si₃N₄(0001) with 6.0 NH₂ and 6.0 NH per nm²; site 1; (*N)₂SiF₂; bond to *N (a back bond)", "note": "Its own record lists a doubt.", "r²SCAN+rVV10": 3.03, "HSE06-D3(BJ)": 3.52, "rev-vdW-DF2": 2.93, "RPBE": 3.57}], "agreement": {"margin": 0.03, "all methods but CCSD(T) on a cluster and RPBE and ωB97M-V on a cluster": {"on_each_member's_sign": {"agree": 7, "disagree": 0}, "on_each_pair's_order": {"agree": 18, "disagree": 0, "too_close_to_tell": 3}}, "all methods": {"on_each_member's_sign": {"agree": 7, "disagree": 0}, "on_each_pair's_order": {"agree": 18, "disagree": 0, "too_close_to_tell": 3}}, "HSE06-D3(BJ) against r²SCAN+rVV10": {"on_each_member's_sign": {"agree": 7, "disagree": 0}, "on_each_pair's_order": {"agree": 18, "disagree": 0, "too_close_to_tell": 3}, "mean_difference": 0.333, "mean_absolute_difference_as_percent_of_the_mean_size": 12.6, "mean_absolute_difference_in_changes_between_members_as_percent_of_their_mean_size": 28.3}, "rev-vdW-DF2 against r²SCAN+rVV10": {"on_each_member's_sign": {"agree": 7, "disagree": 0}, "on_each_pair's_order": {"agree": 18, "disagree": 0, "too_close_to_tell": 3}, "mean_difference": -0.0871, "mean_absolute_difference_as_percent_of_the_mean_size": 3.3, "mean_absolute_difference_in_changes_between_members_as_percent_of_their_mean_size": 10.4}, "RPBE against r²SCAN+rVV10": {"on_each_member's_sign": {"agree": 7, "disagree": 0}, "on_each_pair's_order": {"agree": 19, "disagree": 0, "too_close_to_tell": 2}, "mean_difference": 0.34, "mean_absolute_difference_as_percent_of_the_mean_size": 12.9, "mean_absolute_difference_in_changes_between_members_as_percent_of_their_mean_size": 39.2}, "CCSD(T) on a cluster against r²SCAN+rVV10": {"on_each_member's_sign": {"agree": 4, "disagree": 0}, "on_each_pair's_order": {"agree": 5, "disagree": 0, "too_close_to_tell": 1}, "mean_difference": 0.345, "mean_absolute_difference_as_percent_of_the_mean_size": 14.1, "mean_absolute_difference_in_changes_between_members_as_percent_of_their_mean_size": 16.5}, "ωB97M-V on a cluster against r²SCAN+rVV10": {"on_each_member's_sign": {"agree": 4, "disagree": 0}, "on_each_pair's_order": {"agree": 5, "disagree": 0, "too_close_to_tell": 1}, "mean_difference": 0.182, "mean_absolute_difference_as_percent_of_the_mean_size": 7.5, "mean_absolute_difference_in_changes_between_members_as_percent_of_their_mean_size": 15.7}}}, {"quantity": "the largest rise on the whole way from the reactants to the products, any desorption included, in eV", "methods_and_checks": [{"for": ["amorphous SiO₂ with 4.1 F per nm²; site 1; (*O)₂SiF₂; bond to *O (a back bond)", "amorphous SiO₂ with 4.1 OH per nm²; site 1; (*O)₂SiF₂; bond to *O (a back bond)", "α-cristobalite SiO₂(101) with 4.9 F per nm²; site 1; (*O)₂SiF₂; bond to *O (a back bond)", "α-cristobalite SiO₂(101) with 4.9 single silanols per nm²; site 1; (*O)₂SiF₂; bond to *O (a back bond)"], "about": "Plane-wave PAW DFT on slabs in VASP 6.6.1, with no zero-point terms. A learned potential proposed the structures, r²SCAN+rVV10 converged them, and any other method is a single point on those. Where 17 saddles from the same search were set against experiments, mostly for small molecules on silicon and metals, r²SCAN+rVV10's energy from the gas was off by 0.38 eV on average (70% of their mean size), and too low in 16. Against seven measured activation energies of eliminations from silanes, halodisilanes and germanes in the gas, r²SCAN+rVV10 with zero-point terms was off by 0.18 eV on average (8%), and missed our mark on the changes between like reactions (0.28 eV off, or about 100% of their mean size). On those molecules ωB97M-V (7%) and CCSD(T) (5%) met our marks. The highest step of one atom's removal didn't predict the measured activation energies of eight whole etches of Si and SiO₂, and missed our mark. Three of those, all by halogens or their atoms, had a stage for which no path to a stable product was found, and the other five were off by 0.8 eV on average (about 80%). These checks, and any counts of repeated searches, are from calculations in our DFT code, another code. The quickest 26 of 28 steps that were searched afresh in both codes had the same sort of outcome, though in one a search found only a part of the path. Their r²SCAN+rVV10 barriers and other energies differed by a mean 0.018 eV (under 2%), and by at most 0.05 eV but for two reaction energies (0.13 and 0.28 eV), whose searches probably found different products. The other 2 weren't compared. RPBE has no dispersion term, so can put a state that dispersion binds, as it does a large adsorbed molecule, far too high. The methods' agreement is therefore also counted without it. A value “on a cluster” is a hybrid's on the slab, corrected to the named method on a cluster that is cut from it, and so isn't independent of that hybrid's."}, {"for": ["amorphous Si₃N₄ with 4.3 F and 4.3 NH per nm²; site 1; (*N)₂SiF₂; bond to *N (a back bond)", "β-Si₃N₄(0001) with 6.0 F and 6.0 NH per nm²; site 1; (*N)₂SiF₂; bond to *N (a back bond)", "β-Si₃N₄(0001) with 6.0 NH₂ and 6.0 NH per nm²; site 1; (*N)₂SiF₂; bond to *N (a back bond)"], "about": "Plane-wave PAW DFT on slabs in VASP 6.6.1, with no zero-point terms. A learned potential proposed the structures, r²SCAN+rVV10 converged them, and any other method is a single point on those. Where 17 saddles from the same search were set against experiments, mostly for small molecules on silicon and metals, r²SCAN+rVV10's energy from the gas was off by 0.38 eV on average (70% of their mean size), and too low in 16. Against seven measured activation energies of eliminations from silanes, halodisilanes and germanes in the gas, r²SCAN+rVV10 with zero-point terms was off by 0.18 eV on average (8%), and missed our mark on the changes between like reactions (0.28 eV off, or about 100% of their mean size). On those molecules ωB97M-V (7%) and CCSD(T) (5%) met our marks. The highest step of one atom's removal didn't predict the measured activation energies of eight whole etches of Si and SiO₂, and missed our mark. Three of those, all by halogens or their atoms, had a stage for which no path to a stable product was found, and the other five were off by 0.8 eV on average (about 80%). These checks, and any counts of repeated searches, are from calculations in our DFT code, another code. The quickest 26 of 28 steps that were searched afresh in both codes had the same sort of outcome, though in one a search found only a part of the path. Their r²SCAN+rVV10 barriers and other energies differed by a mean 0.018 eV (under 2%), and by at most 0.05 eV but for two reaction energies (0.13 and 0.28 eV), whose searches probably found different products. The other 2 weren't compared. RPBE has no dispersion term, so can put a state that dispersion binds, as it does a large adsorbed molecule, far too high. The methods' agreement is therefore also counted without it."}], "members": [{"member": "amorphous SiO₂ with 4.1 F per nm²; site 1; (*O)₂SiF₂; bond to *O (a back bond)", "note": "Its own record lists a doubt.", "r²SCAN+rVV10": 2.48, "CCSD(T) on a cluster": 2.83, "HSE06-D3(BJ)": 2.76, "rev-vdW-DF2": 2.42, "RPBE": 3.03, "ωB97M-V on a cluster": 2.65}, {"member": "amorphous SiO₂ with 4.1 OH per nm²; site 1; (*O)₂SiF₂; bond to *O (a back bond)", "note": "Its own record lists a doubt. Its saddle is very loose, or another motion's.", "r²SCAN+rVV10": 2.35, "CCSD(T) on a cluster": 2.67, "HSE06-D3(BJ)": 2.61, "rev-vdW-DF2": 2.28, "RPBE": 2.81, "ωB97M-V on a cluster": 2.51}, {"member": "amorphous Si₃N₄ with 4.3 F and 4.3 NH per nm²; site 1; (*N)₂SiF₂; bond to *N (a back bond)", "note": "Its own record lists a doubt.", "r²SCAN+rVV10": 3.0, "HSE06-D3(BJ)": 3.31, "rev-vdW-DF2": 2.86, "RPBE": 3.18}, {"member": "α-cristobalite SiO₂(101) with 4.9 F per nm²; site 1; (*O)₂SiF₂; bond to *O (a back bond)", "r²SCAN+rVV10": 2.66, "CCSD(T) on a cluster": 2.99, "HSE06-D3(BJ)": 2.92, "rev-vdW-DF2": 2.56, "RPBE": 3.14, "ωB97M-V on a cluster": 2.84}, {"member": "α-cristobalite SiO₂(101) with 4.9 single silanols per nm²; site 1; (*O)₂SiF₂; bond to *O (a back bond)", "r²SCAN+rVV10": 2.3, "CCSD(T) on a cluster": 2.68, "HSE06-D3(BJ)": 2.61, "rev-vdW-DF2": 2.25, "RPBE": 2.8, "ωB97M-V on a cluster": 2.52}, {"member": "β-Si₃N₄(0001) with 6.0 F and 6.0 NH per nm²; site 1; (*N)₂SiF₂; bond to *N (a back bond)", "note": "Its own record lists a doubt.", "r²SCAN+rVV10": 2.65, "HSE06-D3(BJ)": 3.07, "rev-vdW-DF2": 2.56, "RPBE": 3.2}, {"member": "β-Si₃N₄(0001) with 6.0 NH₂ and 6.0 NH per nm²; site 1; (*N)₂SiF₂; bond to *N (a back bond)", "note": "Its own record lists a doubt.", "r²SCAN+rVV10": 3.03, "HSE06-D3(BJ)": 3.52, "rev-vdW-DF2": 2.93, "RPBE": 3.57}], "agreement": {"margin": 0.03, "all methods but CCSD(T) on a cluster and RPBE and ωB97M-V on a cluster": {"on_each_member's_sign": {"agree": 7, "disagree": 0}, "on_each_pair's_order": {"agree": 18, "disagree": 0, "too_close_to_tell": 3}}, "all methods": {"on_each_member's_sign": {"agree": 7, "disagree": 0}, "on_each_pair's_order": {"agree": 17, "disagree": 0, "too_close_to_tell": 4}}, "HSE06-D3(BJ) against r²SCAN+rVV10": {"on_each_member's_sign": {"agree": 7, "disagree": 0}, "on_each_pair's_order": {"agree": 18, "disagree": 0, "too_close_to_tell": 3}, "mean_difference": 0.333, "mean_absolute_difference_as_percent_of_the_mean_size": 12.6, "mean_absolute_difference_in_changes_between_members_as_percent_of_their_mean_size": 28.3}, "rev-vdW-DF2 against r²SCAN+rVV10": {"on_each_member's_sign": {"agree": 7, "disagree": 0}, "on_each_pair's_order": {"agree": 18, "disagree": 0, "too_close_to_tell": 3}, "mean_difference": -0.0871, "mean_absolute_difference_as_percent_of_the_mean_size": 3.3, "mean_absolute_difference_in_changes_between_members_as_percent_of_their_mean_size": 10.4}, "RPBE against r²SCAN+rVV10": {"on_each_member's_sign": {"agree": 7, "disagree": 0}, "on_each_pair's_order": {"agree": 17, "disagree": 0, "too_close_to_tell": 4}, "mean_difference": 0.466, "mean_absolute_difference_as_percent_of_the_mean_size": 17.7, "mean_absolute_difference_in_changes_between_members_as_percent_of_their_mean_size": 36.8}, "CCSD(T) on a cluster against r²SCAN+rVV10": {"on_each_member's_sign": {"agree": 4, "disagree": 0}, "on_each_pair's_order": {"agree": 5, "disagree": 0, "too_close_to_tell": 1}, "mean_difference": 0.345, "mean_absolute_difference_as_percent_of_the_mean_size": 14.1, "mean_absolute_difference_in_changes_between_members_as_percent_of_their_mean_size": 16.5}, "ωB97M-V on a cluster against r²SCAN+rVV10": {"on_each_member's_sign": {"agree": 4, "disagree": 0}, "on_each_pair's_order": {"agree": 5, "disagree": 0, "too_close_to_tell": 1}, "mean_difference": 0.182, "mean_absolute_difference_as_percent_of_the_mean_size": 7.5, "mean_absolute_difference_in_changes_between_members_as_percent_of_their_mean_size": 15.7}}}, {"quantity": "the saddle's energy from the gas, in eV", "methods_and_checks": [{"for": ["amorphous SiO₂ with 4.1 F per nm²; site 1; (*O)₂SiF₂; bond to *O (a back bond)", "amorphous SiO₂ with 4.1 OH per nm²; site 1; (*O)₂SiF₂; bond to *O (a back bond)", "α-cristobalite SiO₂(101) with 4.9 F per nm²; site 1; (*O)₂SiF₂; bond to *O (a back bond)", "α-cristobalite SiO₂(101) with 4.9 single silanols per nm²; site 1; (*O)₂SiF₂; bond to *O (a back bond)"], "about": "Plane-wave PAW DFT on slabs in VASP 6.6.1, with no zero-point terms. A learned potential proposed the structures, r²SCAN+rVV10 converged them, and any other method is a single point on those. Where 17 saddles from the same search were set against experiments, mostly for small molecules on silicon and metals, r²SCAN+rVV10's energy from the gas was off by 0.38 eV on average (70% of their mean size), and too low in 16. Against seven measured activation energies of eliminations from silanes, halodisilanes and germanes in the gas, r²SCAN+rVV10 with zero-point terms was off by 0.18 eV on average (8%), and missed our mark on the changes between like reactions (0.28 eV off, or about 100% of their mean size). On those molecules ωB97M-V (7%) and CCSD(T) (5%) met our marks. The highest step of one atom's removal didn't predict the measured activation energies of eight whole etches of Si and SiO₂, and missed our mark. Three of those, all by halogens or their atoms, had a stage for which no path to a stable product was found, and the other five were off by 0.8 eV on average (about 80%). These checks, and any counts of repeated searches, are from calculations in our DFT code, another code. The quickest 26 of 28 steps that were searched afresh in both codes had the same sort of outcome, though in one a search found only a part of the path. Their r²SCAN+rVV10 barriers and other energies differed by a mean 0.018 eV (under 2%), and by at most 0.05 eV but for two reaction energies (0.13 and 0.28 eV), whose searches probably found different products. The other 2 weren't compared. RPBE has no dispersion term, so can put a state that dispersion binds, as it does a large adsorbed molecule, far too high. The methods' agreement is therefore also counted without it. A value “on a cluster” is a hybrid's on the slab, corrected to the named method on a cluster that is cut from it, and so isn't independent of that hybrid's."}, {"for": ["amorphous Si₃N₄ with 4.3 F and 4.3 NH per nm²; site 1; (*N)₂SiF₂; bond to *N (a back bond)", "β-Si₃N₄(0001) with 6.0 F and 6.0 NH per nm²; site 1; (*N)₂SiF₂; bond to *N (a back bond)", "β-Si₃N₄(0001) with 6.0 NH₂ and 6.0 NH per nm²; site 1; (*N)₂SiF₂; bond to *N (a back bond)"], "about": "Plane-wave PAW DFT on slabs in VASP 6.6.1, with no zero-point terms. A learned potential proposed the structures, r²SCAN+rVV10 converged them, and any other method is a single point on those. Where 17 saddles from the same search were set against experiments, mostly for small molecules on silicon and metals, r²SCAN+rVV10's energy from the gas was off by 0.38 eV on average (70% of their mean size), and too low in 16. Against seven measured activation energies of eliminations from silanes, halodisilanes and germanes in the gas, r²SCAN+rVV10 with zero-point terms was off by 0.18 eV on average (8%), and missed our mark on the changes between like reactions (0.28 eV off, or about 100% of their mean size). On those molecules ωB97M-V (7%) and CCSD(T) (5%) met our marks. The highest step of one atom's removal didn't predict the measured activation energies of eight whole etches of Si and SiO₂, and missed our mark. Three of those, all by halogens or their atoms, had a stage for which no path to a stable product was found, and the other five were off by 0.8 eV on average (about 80%). These checks, and any counts of repeated searches, are from calculations in our DFT code, another code. The quickest 26 of 28 steps that were searched afresh in both codes had the same sort of outcome, though in one a search found only a part of the path. Their r²SCAN+rVV10 barriers and other energies differed by a mean 0.018 eV (under 2%), and by at most 0.05 eV but for two reaction energies (0.13 and 0.28 eV), whose searches probably found different products. The other 2 weren't compared. RPBE has no dispersion term, so can put a state that dispersion binds, as it does a large adsorbed molecule, far too high. The methods' agreement is therefore also counted without it."}], "members": [{"member": "amorphous SiO₂ with 4.1 F per nm²; site 1; (*O)₂SiF₂; bond to *O (a back bond)", "note": "Its own record lists a doubt.", "r²SCAN+rVV10": 2.07, "CCSD(T) on a cluster": 2.54, "HSE06-D3(BJ)": 2.48, "rev-vdW-DF2": 2.12, "RPBE": 3.03, "ωB97M-V on a cluster": 2.36}, {"member": "amorphous SiO₂ with 4.1 OH per nm²; site 1; (*O)₂SiF₂; bond to *O (a back bond)", "note": "Its own record lists a doubt. Its saddle is very loose, or another motion's.", "r²SCAN+rVV10": 1.94, "CCSD(T) on a cluster": 2.34, "HSE06-D3(BJ)": 2.28, "rev-vdW-DF2": 1.94, "RPBE": 2.81, "ωB97M-V on a cluster": 2.18}, {"member": "amorphous Si₃N₄ with 4.3 F and 4.3 NH per nm²; site 1; (*N)₂SiF₂; bond to *N (a back bond)", "note": "Its own record lists a doubt.", "r²SCAN+rVV10": 2.59, "HSE06-D3(BJ)": 2.95, "rev-vdW-DF2": 2.49, "RPBE": 3.18}, {"member": "α-cristobalite SiO₂(101) with 4.9 F per nm²; site 1; (*O)₂SiF₂; bond to *O (a back bond)", "r²SCAN+rVV10": 2.37, "CCSD(T) on a cluster": 2.8, "HSE06-D3(BJ)": 2.75, "rev-vdW-DF2": 2.36, "RPBE": 3.14, "ωB97M-V on a cluster": 2.63}, {"member": "α-cristobalite SiO₂(101) with 4.9 single silanols per nm²; site 1; (*O)₂SiF₂; bond to *O (a back bond)", "r²SCAN+rVV10": 2.01, "CCSD(T) on a cluster": 2.44, "HSE06-D3(BJ)": 2.38, "rev-vdW-DF2": 2.01, "RPBE": 2.8, "ωB97M-V on a cluster": 2.27}, {"member": "β-Si₃N₄(0001) with 6.0 F and 6.0 NH per nm²; site 1; (*N)₂SiF₂; bond to *N (a back bond)", "note": "Its own record lists a doubt.", "r²SCAN+rVV10": 2.33, "HSE06-D3(BJ)": 2.85, "rev-vdW-DF2": 2.33, "RPBE": 3.2}, {"member": "β-Si₃N₄(0001) with 6.0 NH₂ and 6.0 NH per nm²; site 1; (*N)₂SiF₂; bond to *N (a back bond)", "note": "Its own record lists a doubt.", "r²SCAN+rVV10": 2.53, "HSE06-D3(BJ)": 3.1, "rev-vdW-DF2": 2.49, "RPBE": 3.53}], "agreement": {"margin": 0.03, "all methods but CCSD(T) on a cluster and RPBE and ωB97M-V on a cluster": {"on_each_member's_sign": {"agree": 7, "disagree": 0}, "on_each_pair's_order": {"agree": 19, "disagree": 2}}, "all methods": {"on_each_member's_sign": {"agree": 7, "disagree": 0}, "on_each_pair's_order": {"agree": 17, "disagree": 2, "too_close_to_tell": 2}}, "HSE06-D3(BJ) against r²SCAN+rVV10": {"on_each_member's_sign": {"agree": 7, "disagree": 0}, "on_each_pair's_order": {"agree": 19, "disagree": 2}, "mean_difference": 0.421, "mean_absolute_difference_as_percent_of_the_mean_size": 18.6, "mean_absolute_difference_in_changes_between_members_as_percent_of_their_mean_size": 31.9}, "rev-vdW-DF2 against r²SCAN+rVV10": {"on_each_member's_sign": {"agree": 7, "disagree": 0}, "on_each_pair's_order": {"agree": 19, "disagree": 0, "too_close_to_tell": 2}, "mean_difference": -0.0143, "mean_absolute_difference_as_percent_of_the_mean_size": 1.3, "mean_absolute_difference_in_changes_between_members_as_percent_of_their_mean_size": 16.4}, "RPBE against r²SCAN+rVV10": {"on_each_member's_sign": {"agree": 7, "disagree": 0}, "on_each_pair's_order": {"agree": 17, "disagree": 2, "too_close_to_tell": 2}, "mean_difference": 0.836, "mean_absolute_difference_as_percent_of_the_mean_size": 36.9, "mean_absolute_difference_in_changes_between_members_as_percent_of_their_mean_size": 51.4}, "CCSD(T) on a cluster against r²SCAN+rVV10": {"on_each_member's_sign": {"agree": 4, "disagree": 0}, "on_each_pair's_order": {"agree": 6, "disagree": 0}, "mean_difference": 0.432, "mean_absolute_difference_as_percent_of_the_mean_size": 20.6, "mean_absolute_difference_in_changes_between_members_as_percent_of_their_mean_size": 15.6}, "ωB97M-V on a cluster against r²SCAN+rVV10": {"on_each_member's_sign": {"agree": 4, "disagree": 0}, "on_each_pair's_order": {"agree": 6, "disagree": 0}, "mean_difference": 0.263, "mean_absolute_difference_as_percent_of_the_mean_size": 12.5, "mean_absolute_difference_in_changes_between_members_as_percent_of_their_mean_size": 11.1}}}, {"quantity": "the adsorption energy, in eV", "methods_and_checks": [{"for": ["amorphous SiO₂ with 4.1 F per nm²; site 1; (*O)₂SiF₂; bond to *O (a back bond)", "amorphous SiO₂ with 4.1 OH per nm²; site 1; (*O)₂SiF₂; bond to *O (a back bond)", "α-cristobalite SiO₂(101) with 4.9 F per nm²; site 1; (*O)₂SiF₂; bond to *O (a back bond)", "α-cristobalite SiO₂(101) with 4.9 single silanols per nm²; site 1; (*O)₂SiF₂; bond to *O (a back bond)"], "about": "Plane-wave PAW DFT on slabs in VASP 6.6.1, with no zero-point terms. A learned potential proposed the structures, r²SCAN+rVV10 converged them, and any other method is a single point on those. Where 17 saddles from the same search were set against experiments, mostly for small molecules on silicon and metals, r²SCAN+rVV10's energy from the gas was off by 0.38 eV on average (70% of their mean size), and too low in 16. Against seven measured activation energies of eliminations from silanes, halodisilanes and germanes in the gas, r²SCAN+rVV10 with zero-point terms was off by 0.18 eV on average (8%), and missed our mark on the changes between like reactions (0.28 eV off, or about 100% of their mean size). On those molecules ωB97M-V (7%) and CCSD(T) (5%) met our marks. The highest step of one atom's removal didn't predict the measured activation energies of eight whole etches of Si and SiO₂, and missed our mark. Three of those, all by halogens or their atoms, had a stage for which no path to a stable product was found, and the other five were off by 0.8 eV on average (about 80%). These checks, and any counts of repeated searches, are from calculations in our DFT code, another code. The quickest 26 of 28 steps that were searched afresh in both codes had the same sort of outcome, though in one a search found only a part of the path. Their r²SCAN+rVV10 barriers and other energies differed by a mean 0.018 eV (under 2%), and by at most 0.05 eV but for two reaction energies (0.13 and 0.28 eV), whose searches probably found different products. The other 2 weren't compared. RPBE has no dispersion term, so can put a state that dispersion binds, as it does a large adsorbed molecule, far too high. The methods' agreement is therefore also counted without it. A value “on a cluster” is a hybrid's on the slab, corrected to the named method on a cluster that is cut from it, and so isn't independent of that hybrid's."}, {"for": ["amorphous Si₃N₄ with 4.3 F and 4.3 NH per nm²; site 1; (*N)₂SiF₂; bond to *N (a back bond)", "β-Si₃N₄(0001) with 6.0 F and 6.0 NH per nm²; site 1; (*N)₂SiF₂; bond to *N (a back bond)", "β-Si₃N₄(0001) with 6.0 NH₂ and 6.0 NH per nm²; site 1; (*N)₂SiF₂; bond to *N (a back bond)"], "about": "Plane-wave PAW DFT on slabs in VASP 6.6.1, with no zero-point terms. A learned potential proposed the structures, r²SCAN+rVV10 converged them, and any other method is a single point on those. Where 17 saddles from the same search were set against experiments, mostly for small molecules on silicon and metals, r²SCAN+rVV10's energy from the gas was off by 0.38 eV on average (70% of their mean size), and too low in 16. Against seven measured activation energies of eliminations from silanes, halodisilanes and germanes in the gas, r²SCAN+rVV10 with zero-point terms was off by 0.18 eV on average (8%), and missed our mark on the changes between like reactions (0.28 eV off, or about 100% of their mean size). On those molecules ωB97M-V (7%) and CCSD(T) (5%) met our marks. The highest step of one atom's removal didn't predict the measured activation energies of eight whole etches of Si and SiO₂, and missed our mark. Three of those, all by halogens or their atoms, had a stage for which no path to a stable product was found, and the other five were off by 0.8 eV on average (about 80%). These checks, and any counts of repeated searches, are from calculations in our DFT code, another code. The quickest 26 of 28 steps that were searched afresh in both codes had the same sort of outcome, though in one a search found only a part of the path. Their r²SCAN+rVV10 barriers and other energies differed by a mean 0.018 eV (under 2%), and by at most 0.05 eV but for two reaction energies (0.13 and 0.28 eV), whose searches probably found different products. The other 2 weren't compared. RPBE has no dispersion term, so can put a state that dispersion binds, as it does a large adsorbed molecule, far too high. The methods' agreement is therefore also counted without it."}], "members": [{"member": "amorphous SiO₂ with 4.1 F per nm²; site 1; (*O)₂SiF₂; bond to *O (a back bond)", "note": "Its own record lists a doubt.", "r²SCAN+rVV10": -0.41, "CCSD(T) on a cluster": -0.29, "HSE06-D3(BJ)": -0.27, "rev-vdW-DF2": -0.3, "RPBE": 0.23, "ωB97M-V on a cluster": -0.29}, {"member": "amorphous SiO₂ with 4.1 OH per nm²; site 1; (*O)₂SiF₂; bond to *O (a back bond)", "note": "Its own record lists a doubt.", "r²SCAN+rVV10": -0.41, "CCSD(T) on a cluster": -0.33, "HSE06-D3(BJ)": -0.33, "rev-vdW-DF2": -0.35, "RPBE": 0.13, "ωB97M-V on a cluster": -0.34}, {"member": "amorphous Si₃N₄ with 4.3 F and 4.3 NH per nm²; site 1; (*N)₂SiF₂; bond to *N (a back bond)", "note": "Its own record lists a doubt.", "r²SCAN+rVV10": -0.42, "HSE06-D3(BJ)": -0.35, "rev-vdW-DF2": -0.37, "RPBE": 0.04}, {"member": "α-cristobalite SiO₂(101) with 4.9 F per nm²; site 1; (*O)₂SiF₂; bond to *O (a back bond)", "r²SCAN+rVV10": -0.29, "CCSD(T) on a cluster": -0.19, "HSE06-D3(BJ)": -0.18, "rev-vdW-DF2": -0.21, "RPBE": 0.17, "ωB97M-V on a cluster": -0.2}, {"member": "α-cristobalite SiO₂(101) with 4.9 single silanols per nm²; site 1; (*O)₂SiF₂; bond to *O (a back bond)", "r²SCAN+rVV10": -0.3, "CCSD(T) on a cluster": -0.24, "HSE06-D3(BJ)": -0.23, "rev-vdW-DF2": -0.24, "RPBE": 0.17, "ωB97M-V on a cluster": -0.25}, {"member": "β-Si₃N₄(0001) with 6.0 F and 6.0 NH per nm²; site 1; (*N)₂SiF₂; bond to *N (a back bond)", "note": "Its own record lists a doubt.", "r²SCAN+rVV10": -0.32, "HSE06-D3(BJ)": -0.22, "rev-vdW-DF2": -0.23, "RPBE": 0.12}, {"member": "β-Si₃N₄(0001) with 6.0 NH₂ and 6.0 NH per nm²; site 1; (*N)₂SiF₂; bond to *N (a back bond)", "note": "Its own record lists a doubt.", "r²SCAN+rVV10": -0.5, "HSE06-D3(BJ)": -0.42, "rev-vdW-DF2": -0.44, "RPBE": -0.04}], "agreement": {"margin": 0.03, "all methods but CCSD(T) on a cluster and RPBE and ωB97M-V on a cluster": {"on_each_member's_sign": {"agree": 7, "disagree": 0}, "on_each_pair's_order": {"agree": 15, "disagree": 0, "too_close_to_tell": 6}}, "all methods": {"on_each_member's_sign": {"agree": 1, "disagree": 6}, "on_each_pair's_order": {"agree": 11, "disagree": 3, "too_close_to_tell": 7}}, "HSE06-D3(BJ) against r²SCAN+rVV10": {"on_each_member's_sign": {"agree": 7, "disagree": 0}, "on_each_pair's_order": {"agree": 15, "disagree": 0, "too_close_to_tell": 6}, "mean_difference": 0.0929, "mean_absolute_difference_as_percent_of_the_mean_size": 24.5, "mean_absolute_difference_in_changes_between_members_as_percent_of_their_mean_size": 32.3}, "rev-vdW-DF2 against r²SCAN+rVV10": {"on_each_member's_sign": {"agree": 7, "disagree": 0}, "on_each_pair's_order": {"agree": 15, "disagree": 0, "too_close_to_tell": 6}, "mean_difference": 0.0729, "mean_absolute_difference_as_percent_of_the_mean_size": 19.2, "mean_absolute_difference_in_changes_between_members_as_percent_of_their_mean_size": 27.1}, "RPBE against r²SCAN+rVV10": {"on_each_member's_sign": {"agree": 1, "disagree": 6}, "on_each_pair's_order": {"agree": 11, "disagree": 3, "too_close_to_tell": 7}, "mean_difference": 0.496, "mean_absolute_difference_as_percent_of_the_mean_size": 130.9, "mean_absolute_difference_in_changes_between_members_as_percent_of_their_mean_size": 80.2}, "CCSD(T) on a cluster against r²SCAN+rVV10": {"on_each_member's_sign": {"agree": 4, "disagree": 0}, "on_each_pair's_order": {"agree": 4, "disagree": 0, "too_close_to_tell": 2}, "mean_difference": 0.09, "mean_absolute_difference_as_percent_of_the_mean_size": 25.5, "mean_absolute_difference_in_changes_between_members_as_percent_of_their_mean_size": 42.6}, "ωB97M-V on a cluster against r²SCAN+rVV10": {"on_each_member's_sign": {"agree": 4, "disagree": 0}, "on_each_pair's_order": {"agree": 4, "disagree": 0, "too_close_to_tell": 2}, "mean_difference": 0.0825, "mean_absolute_difference_as_percent_of_the_mean_size": 23.4, "mean_absolute_difference_in_changes_between_members_as_percent_of_their_mean_size": 48.9}}}, {"quantity": "the reaction energy, in eV", "methods_and_checks": [{"for": ["amorphous SiO₂ with 4.1 F per nm²; site 1; (*O)₂SiF₂; bond to *O (a back bond)", "amorphous SiO₂ with 4.1 OH per nm²; site 1; (*O)₂SiF₂; bond to *O (a back bond)", "α-cristobalite SiO₂(101) with 4.9 F per nm²; site 1; (*O)₂SiF₂; bond to *O (a back bond)", "α-cristobalite SiO₂(101) with 4.9 single silanols per nm²; site 1; (*O)₂SiF₂; bond to *O (a back bond)"], "about": "Plane-wave PAW DFT on slabs in VASP 6.6.1, with no zero-point terms. A learned potential proposed the structures, r²SCAN+rVV10 converged them, and any other method is a single point on those. Where 17 saddles from the same search were set against experiments, mostly for small molecules on silicon and metals, r²SCAN+rVV10's energy from the gas was off by 0.38 eV on average (70% of their mean size), and too low in 16. Against seven measured activation energies of eliminations from silanes, halodisilanes and germanes in the gas, r²SCAN+rVV10 with zero-point terms was off by 0.18 eV on average (8%), and missed our mark on the changes between like reactions (0.28 eV off, or about 100% of their mean size). On those molecules ωB97M-V (7%) and CCSD(T) (5%) met our marks. The highest step of one atom's removal didn't predict the measured activation energies of eight whole etches of Si and SiO₂, and missed our mark. Three of those, all by halogens or their atoms, had a stage for which no path to a stable product was found, and the other five were off by 0.8 eV on average (about 80%). These checks, and any counts of repeated searches, are from calculations in our DFT code, another code. The quickest 26 of 28 steps that were searched afresh in both codes had the same sort of outcome, though in one a search found only a part of the path. Their r²SCAN+rVV10 barriers and other energies differed by a mean 0.018 eV (under 2%), and by at most 0.05 eV but for two reaction energies (0.13 and 0.28 eV), whose searches probably found different products. The other 2 weren't compared. RPBE has no dispersion term, so can put a state that dispersion binds, as it does a large adsorbed molecule, far too high. The methods' agreement is therefore also counted without it. A value “on a cluster” is a hybrid's on the slab, corrected to the named method on a cluster that is cut from it, and so isn't independent of that hybrid's."}, {"for": ["amorphous Si₃N₄ with 4.3 F and 4.3 NH per nm²; site 1; (*N)₂SiF₂; bond to *N (a back bond)", "β-Si₃N₄(0001) with 6.0 F and 6.0 NH per nm²; site 1; (*N)₂SiF₂; bond to *N (a back bond)", "β-Si₃N₄(0001) with 6.0 NH₂ and 6.0 NH per nm²; site 1; (*N)₂SiF₂; bond to *N (a back bond)"], "about": "Plane-wave PAW DFT on slabs in VASP 6.6.1, with no zero-point terms. A learned potential proposed the structures, r²SCAN+rVV10 converged them, and any other method is a single point on those. Where 17 saddles from the same search were set against experiments, mostly for small molecules on silicon and metals, r²SCAN+rVV10's energy from the gas was off by 0.38 eV on average (70% of their mean size), and too low in 16. Against seven measured activation energies of eliminations from silanes, halodisilanes and germanes in the gas, r²SCAN+rVV10 with zero-point terms was off by 0.18 eV on average (8%), and missed our mark on the changes between like reactions (0.28 eV off, or about 100% of their mean size). On those molecules ωB97M-V (7%) and CCSD(T) (5%) met our marks. The highest step of one atom's removal didn't predict the measured activation energies of eight whole etches of Si and SiO₂, and missed our mark. Three of those, all by halogens or their atoms, had a stage for which no path to a stable product was found, and the other five were off by 0.8 eV on average (about 80%). These checks, and any counts of repeated searches, are from calculations in our DFT code, another code. The quickest 26 of 28 steps that were searched afresh in both codes had the same sort of outcome, though in one a search found only a part of the path. Their r²SCAN+rVV10 barriers and other energies differed by a mean 0.018 eV (under 2%), and by at most 0.05 eV but for two reaction energies (0.13 and 0.28 eV), whose searches probably found different products. The other 2 weren't compared. RPBE has no dispersion term, so can put a state that dispersion binds, as it does a large adsorbed molecule, far too high. The methods' agreement is therefore also counted without it."}], "members": [{"member": "amorphous SiO₂ with 4.1 F per nm²; site 1; (*O)₂SiF₂; bond to *O (a back bond)", "note": "Its own record lists a doubt. It's to the lowest product found, which is at another bond or site than the path. The path's own is -0.43 eV in r²SCAN+rVV10. r²SCAN+rVV10 chose that product, and in RPBE the record's other one is lower.", "r²SCAN+rVV10": -0.54, "HSE06-D3(BJ)": -0.29, "rev-vdW-DF2": -0.42}, {"member": "amorphous SiO₂ with 4.1 OH per nm²; site 1; (*O)₂SiF₂; bond to *O (a back bond)", "note": "Its own record lists a doubt. It's to the lowest product found, which is at another bond or site than the path. The path's own is -0.43 eV in r²SCAN+rVV10.", "r²SCAN+rVV10": -0.62, "HSE06-D3(BJ)": -0.48, "rev-vdW-DF2": -0.53, "RPBE": 0.07}, {"member": "amorphous Si₃N₄ with 4.3 F and 4.3 NH per nm²; site 1; (*N)₂SiF₂; bond to *N (a back bond)", "note": "Its own record lists a doubt. It's to the lowest product found, which is at another bond or site than the path. The path's own is -0.80 eV in r²SCAN+rVV10.", "r²SCAN+rVV10": -1.07, "HSE06-D3(BJ)": -0.89, "rev-vdW-DF2": -0.92, "RPBE": -0.37}, {"member": "α-cristobalite SiO₂(101) with 4.9 F per nm²; site 1; (*O)₂SiF₂; bond to *O (a back bond)", "note": "It's to the lowest product found, which is at another bond or site than the path. The path's own is +0.02 eV in r²SCAN+rVV10.", "r²SCAN+rVV10": -0.26, "HSE06-D3(BJ)": 0.0, "rev-vdW-DF2": -0.11, "RPBE": 0.65}, {"member": "α-cristobalite SiO₂(101) with 4.9 single silanols per nm²; site 1; (*O)₂SiF₂; bond to *O (a back bond)", "note": "It's to the lowest product found, which is at another bond or site than the path. The path's own is -0.09 eV in r²SCAN+rVV10.", "r²SCAN+rVV10": -0.21, "HSE06-D3(BJ)": -0.01, "rev-vdW-DF2": -0.09, "RPBE": 0.53}, {"member": "β-Si₃N₄(0001) with 6.0 F and 6.0 NH per nm²; site 1; (*N)₂SiF₂; bond to *N (a back bond)", "note": "Its own record lists a doubt. It's to the lowest product found. The path's own is +0.15 eV in r²SCAN+rVV10. The lowest product also has Si85–N103 formed, which its energy includes.", "r²SCAN+rVV10": -0.01, "HSE06-D3(BJ)": 0.3, "rev-vdW-DF2": 0.2, "RPBE": 1.43}, {"member": "β-Si₃N₄(0001) with 6.0 NH₂ and 6.0 NH per nm²; site 1; (*N)₂SiF₂; bond to *N (a back bond)", "note": "Its own record lists a doubt. It's to the lowest product found. The path's own is +0.01 eV in r²SCAN+rVV10. The lowest product also has Si85–N103 formed, which its energy includes.", "r²SCAN+rVV10": -0.25, "HSE06-D3(BJ)": 0.09, "rev-vdW-DF2": -0.04, "RPBE": 1.35}]}]}